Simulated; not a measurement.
{"formula": "NiZrTe2", "space_group": "Cmce", "property": "band gap", "method": {"name": "HSE06, without phonons or spin–orbit coupling, but for the values that name the coupling", "program": "dft", "known_error": "In our tests HSE06 closed several narrow gaps, of up to 0.3 eV, and an optical one of 0.75 eV. A zero can also be false where the real crystal has a lower symmetry."}, "notes": ["The calculation keeps the crystal's symmetry, so it could miss a gap that needs orbitals or charges to order, or atoms to pair."], "values": {"band_gap_eV": 0.0, "band_gap_with_spin_orbit_eV": 0.0}, "structure": {"cell": {"a": 8.033, "b": 14.698, "c": 6.698}, "sites": [["Ni", "8f", 0, 0.0607, 0.1438], ["Zr", "8d", 0.2892, 0, 0], ["Te", "8e", 0.25, 0.1601, 0.25], ["Te", "8f", 0, 0.1084, 0.7656]], "relaxed_in": "r²SCAN+rVV10", "starting_structure": "a calculated one from the Alexandria database"}, "ground_state": {"method": "r²SCAN+rVV10", "program": "dft", "energy_above_hull_meV_per_atom": 14, "band_gap_eV": 0.0, "band_gap_with_spin_orbit_eV": 0.0, "magnetic_order": "none"}, "notes_on_the_results": {"notes": ["The valence and conduction bands overlap, by at least 0.45 eV.", "When HSE06 is made self-consistent with spin–orbit coupling, any gap is still under 0.05 eV."]}, "run_times": {"this_property": ["HSE06 single point with band energies (16 atoms, 48 k-points, bands at 6 k-points): 4.1 min on 32 vCPUs (AMD EPYC).", "HSE06 single point (16 atoms, 48 k-points): 1.8 min on 32 vCPUs (Intel Xeon).", "HSE06+SOC single point (16 atoms, 48 k-points): 11 min on 32 vCPUs (Intel Xeon).", "Together these used 9.2 vCPU-hours."]}}